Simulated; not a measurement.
{"formula": "In3GaF6", "space_group": "Fmmm", "property": "Seebeck coefficient against doping and temperature", "of": {"carriers": "holes"}, "method": {"name": "Boltzmann equation at a constant relaxation time, on r²SCAN's bands with spin–orbit coupling", "program": "The DFT code and BoltzTraP2 26.3.1", "known_error": "In our only tests with gaps over 1 eV in r²SCAN, on three oxides and TiCoSb, whose gaps reach 2.2 eV, it fell short of all 14 measured coefficients, typically by a third."}, "notes": ["BoltzTraP2 interpolated the bands from 409 k-points that symmetry leaves distinct, and misses further points near the edges by about 1 meV.", "Each mass is that of one parabolic band with as many holes and the same conductivity or Seebeck coefficient.", "While one sign of carrier conducts, the coefficient depends on how the relaxation time changes with energy, and not on its length. The second set of values has scattering in proportion to the density of states, which in doped crystals missed measurements by more, nearly always falling short, and sometimes had the wrong sign.", "The highest power factor is sought among the dopings of 10¹⁷ to 10²¹ per cm³ that give the coefficient the carriers' own sign, and leave the Fermi level within 0.5 eV of the gap.", "Doping only moves the Fermi level in the static crystal's bands, which is crude at 10²¹ per cm³. Phonon drag and polarons are left out, and whether the crystal can be so doped or so heated isn't calculated.", "The remaining notes are on the crystal's structure and ground state.", "The gap of a halide in r²SCAN is typically 25 to 35% too narrow, by our tests."], "caution": "Some of these results are doubtful; see the notes after them.", "structure": {"cell": {"a": 7.45, "b": 8.954, "c": 10.651}, "sites": [["In", "4a", 0, 0, 0], ["In", "8f", 0.25, 0.25, 0.25], ["Ga", "4b", 0, 0, 0.5], ["F", "8h", 0, 0.2887, 0], ["F", "16n", 0.1813, 0, 0.3739]], "relaxed_in": "r²SCAN", "starting_structure": "a calculated one from the Alexandria database"}, "values": {"net_doping_per_cm3": [1e+18, 1e+19, 1e+20, 1e+21], "seebeck_coefficient_microvolt_per_K": {"300 K": [570, 372, 176, 49], "600 K": [648, 450, 255, 96], "900 K": [691, 505, 309, 134]}, "seebeck_coefficient_with_scattering_by_density_of_states_microvolt_per_K": {"300 K": [553, 355, 156, -3], "600 K": [603, 405, 206, 26], "900 K": [628, 446, 248, 63]}, "seebeck_coefficient_by_axis_microvolt_per_K": {"a": {"300 K": [568, 370, 173, 33], "600 K": [636, 438, 241, 75], "900 K": [669, 487, 290, 113]}, "b": {"300 K": [574, 376, 181, 63], "600 K": [662, 464, 270, 112], "900 K": [716, 520, 324, 145]}, "c": {"300 K": [891, 692, 477, 132], "600 K": [857, 658, 449, 195], "900 K": [823, 646, 444, 222]}}, "conductivity_over_relaxation_time_1e18_per_ohm_m_s": {"300 K": [0.042, 0.42, 4.1, 29], "600 K": [0.036, 0.35, 3.5, 26], "900 K": [0.029, 0.29, 2.8, 22]}, "conductivity_over_relaxation_time_by_axis_1e18_per_ohm_m_s": {"a": {"300 K": [0.093, 0.93, 9.1, 55], "600 K": [0.075, 0.75, 7.2, 47], "900 K": [0.057, 0.56, 5.4, 39]}, "b": {"300 K": [0.032, 0.31, 3.1, 27], "600 K": [0.029, 0.29, 2.8, 24], "900 K": [0.025, 0.25, 2.5, 21]}, "c": {"300 K": [0.00032, 0.0033, 0.049, 5.6], "600 K": [0.0024, 0.025, 0.28, 6.1], "900 K": [0.0046, 0.045, 0.48, 6.4]}}, "undoped_seebeck_coefficient_microvolt_per_K": {"900 K": -316}, "undoped_seebeck_coefficient_with_scattering_by_density_of_states_microvolt_per_K": {"900 K": -422}, "undoped_seebeck_coefficient_by_axis_microvolt_per_K": {"a": {"900 K": -431}, "b": {"900 K": 501}, "c": {"900 K": -456}}, "undoped_conductivity_over_relaxation_time_1e18_per_ohm_m_s": {"900 K": 0.0049}, "undoped_conductivity_over_relaxation_time_by_axis_1e18_per_ohm_m_s": {"a": {"900 K": 0.012}, "b": {"900 K": 0.0019}, "c": {"900 K": 0.0011}}, "undoped_carriers_of_each_sign_per_cm3": {"900 K": 5.6e+16}, "fermi_level_below_the_valence_band_top_eV": {"300 K": [-0.12, -0.06, 0.01, 0.17], "600 K": [-0.28, -0.16, -0.04, 0.15], "900 K": [-0.47, -0.3, -0.11, 0.11]}, "conductivity_mass_in_electron_masses": {"300 K": [0.68, 0.68, 0.69, 0.97], "600 K": [0.79, 0.79, 0.82, 1.1], "900 K": [0.98, 0.98, 1.0, 1.3]}, "seebeck_mass_in_electron_masses": {"300 K": [1.8, 1.8, 1.7, 1.6], "600 K": [1.7, 1.7, 1.6, 1.7], "900 K": [1.7, 1.7, 1.7, 1.7]}, "highest_power_factor_over_relaxation_time_1e10_W_per_m_K2_s": {"300 K": 13, "600 K": 28, "900 K": 41}, "doping_at_that_power_factor_per_cm3": {"300 K": 1e+20, "600 K": 3e+20, "900 K": 6e+20}, "seebeck_coefficient_at_that_power_factor_microvolt_per_K": {"300 K": 167, "600 K": 160, "900 K": 167}, "gap_of_these_bands_eV": 1.34}, "ground_state": {"method": "r²SCAN", "program": "dft", "energy_above_hull_meV_per_atom": 96, "magnetic_order": "none"}, "notes_on_the_results": {"notes": ["The undoped crystal's own electrons and holes change the coefficient by 10 μV/K or more up to 10¹⁸ per cm³ at 900 K, and the second set's often at heavier doping and lower temperature too. Those values hang on the gap, and on giving electrons and holes the same relaxation time. r²SCAN usually makes a gap too narrow. HSE06 gives these bands a gap of 1.83 eV.", "The bands have a gap of 1.34 eV, against a gap of 1.36 eV without spin–orbit coupling.", "Within 0.3 eV of their top, the valence bands have maxima at Γ (one valley), at a point near k = (0.44, 0, 0) (2 valleys, 0.11 eV lower) and at Γ (one valley, 0.20 eV lower). Here k is in the reciprocal axes of the conventional cell. Valleys with a barrier of under 15 meV between them count as one.", "The undoped values hang on the gap, and the coefficient above all on the assumption that electrons and holes have the same relaxation time. At 900 K they hold only for a perfect crystal, since a real one's defects can outnumber so few carriers. At 300 and 600 K the gap is too wide for the sums to give them.", "The values without an axis are for grains of all orientations side by side. It can conduct under 5% as well along c as it does at best, so the coefficient there is of little use, and a few carriers of the other sign can set it."]}, "run_times": {"this_property": ["r²SCAN+SOC single point with band energies, 3 runs (10 atoms, 4×4×4 k-mesh): from 22 s (bands at 45 k-points) to 44 s (bands at 253 k-points) on 16 vCPUs (Intel Xeon), summing to 91 s.", "BoltzTraP2, band interpolation and Boltzmann transport (10 atoms, 5 bands, 409 irreducible k-points): 4 s on 4 vCPUs (AMD EPYC).", "BoltzTraP2, band interpolation and search for valleys (10 atoms, 5 bands, 409 irreducible k-points): 3 s on 4 vCPUs (AMD EPYC).", "Together these used 25 vCPU-minutes."]}}